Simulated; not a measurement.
{"formula": "LiGaBr4", "space_group": "P2_1/c", "property": "band gap", "method": {"name": "HSE06, without phonons or spin–orbit coupling, but for the values that name the coupling", "program": "dft", "known_error": "In our tests on ten ionic halides to which it gave 4 to 6 eV, HSE06 was 1.1 to 2.6 eV narrower than the measured band gap."}, "notes": ["The change that spin–orbit coupling makes to the gap is from HSE06 made self-consistent with it."], "values": {"band_gap_eV": 4.72, "gap_type": "direct", "valence_top_at": "Γ", "conduction_bottom_at": "Γ", "least_direct_gap_eV": 4.72, "band_gap_with_spin_orbit_eV": 4.55, "least_direct_gap_with_spin_orbit_eV": 4.55}, "structure": {"cell": {"a": 7.38, "b": 6.736, "c": 13.48, "beta": 92.85}, "sites": [["Li", "4e", 0.1482, 0.0088, 0.3733], ["Ga", "4e", 0.2984, 0.1772, 0.5998], ["Br", "4e", 0.0632, 0.1745, 0.187], ["Br", "4e", 0.1892, 0.6474, 0.067], ["Br", "4e", 0.3122, 0.1726, 0.945], ["Br", "4e", 0.4315, 0.6867, 0.8052]], "relaxed_in": "r²SCAN+rVV10", "starting_structure": "a calculated one from the Materials Project"}, "ground_state": {"method": "r²SCAN+rVV10", "program": "dft", "energy_above_hull_meV_per_atom": 0, "band_gap_eV": 3.98, "magnetic_order": "none"}, "run_times": {"this_property": ["HSE06 single point with band energies (24 atoms, 8 k-points, bands at 5 k-points): 36 s on 16 vCPUs (AMD EPYC).", "r²SCAN+SOC single point with band energies (24 atoms, 8 k-points, with a search for the band edges over many further k-points): 17 s on 16 vCPUs (AMD EPYC).", "HSE06+SOC single point (24 atoms, 8 k-points): 92 s on 16 vCPUs (AMD EPYC).", "r²SCAN single point (24 atoms, 18 k-points): 14 s on 4 vCPUs (AMD EPYC).", "r²SCAN single point (24 atoms, 60 k-points): 12 s on 16 vCPUs (AMD EPYC).", "r²SCAN single point with band energies, 4 runs (24 atoms, 18 k-points): from 7 s (bands at 10 k-points) to 17 s (bands at 66 k-points) on 16 vCPUs (AMD EPYC), summing to 42 s.", "Together these used 54 vCPU-minutes."]}}